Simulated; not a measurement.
{"formula": "PuHCl5", "space_group": "C2/c", "property": "band gap", "method": {"name": "HSE06, without phonons or spin–orbit coupling", "program": "dft", "known_error": "We have no test on such magnets, and in our tests on four magnetic dioxides of actinides HSE06 missed the measured gap by 0.3 eV on average."}, "notes": ["The least direct gap is taken within one spin.", "Spin–orbit coupling, which is left out, splits a partly filled f shell, and may change this gap markedly.", "Coordinates of k are in the reciprocal axes of the conventional cell.", "The remaining notes are on the crystal's structure and ground state.", "A partly filled 5f shell has several states in r²SCAN, and a calculation can end in one that is up to 0.1 eV per atom above the lowest, with another gap and another ranking of the magnetic orders.", "r²SCAN puts the filled 5f levels of plutonium too high and the empty ones too low, so the real gap may be much wider than r²SCAN's, as it was by 1.5 to 2 eV in our tests of three dioxides.", "r²SCAN+rVV10 can choose the wrong magnetic order, or give one to a crystal that really has none."], "caution": "The crystal's structure or ground state is in some doubt; see the notes after the results.", "structure": {"cell": {"a": 12.524, "b": 6.59, "c": 9.803, "beta": 117.77}, "sites": [["Pu", "4a", 0, 0, 0], ["H", "4e", 0, 0.3355, 0.25], ["Cl", "4e", 0, 0.8326, 0.25], ["Cl", "8f", 0.0873, 0.3311, 0.4266], ["Cl", "8f", 0.2069, 0.1359, 0.1594]], "relaxed_in": "r²SCAN+rVV10", "starting_structure": "a calculated one from the Alexandria database"}, "values": {"band_gap_eV": 2.38, "gap_type": "indirect", "valence_top_at": "Γ", "conduction_bottom_at": "zone-boundary point k = (1, 0, 0)", "least_direct_gap_eV": 2.46, "least_direct_gap_at": "zone-boundary point k = (1, 0, 0)", "band_gap_with_spin_orbit_eV": null}, "ground_state": {"method": "r²SCAN+rVV10", "program": "dft", "energy_above_hull_meV_per_atom": 81, "band_gap_eV": 1.13, "band_gap_with_spin_orbit_eV": 1.06, "magnetic_order": "ferromagnetic", "kind_of_order_is_decided_in_this_method": false}, "notes_on_the_results": {"notes": ["Both edges belong to the majority spin.", "HSE06 with spin–orbit coupling isn't set up here for magnets. The change that the coupling makes in r²SCAN+rVV10 would leave a gap of 2.31 eV, but what it does to this partly filled shell there needn't hold in HSE06.", "The remaining notes are on the crystal's structure and ground state.", "The ground state's moments on plutonium are the spins alone, without the orbital moments that spin–orbit coupling brings. The real moments on plutonium, and their order, may be quite different, or they may vanish.", "The magnetic order is undecided, since the lowest states are too close to rank with confidence.", "The gap depends on the order: in r²SCAN+rVV10 and on the same k-points, another state, with opposed spins and no net moment, has a gap that is 0.10 eV wider."]}, "run_times": {"this_property": ["HSE06 single point with band energies, 2 runs (14 atoms, 30 k-points, bands at 5 k-points, spin-polarised): 7.9 to 8.8 min each on 16 vCPUs (Intel Xeon).", "PBEsol+U single point, 2 runs (14 atoms, 12 k-points, spin-polarised): 20 to 29 s each on 4 vCPUs (Intel Xeon).", "PBEsol+U search for the lowest filling of the orbitals (14 atoms, 12 k-points, spin-polarised, light settings): 65 s on 4 vCPUs (Intel Xeon).", "Together these used 4.6 vCPU-hours."]}}